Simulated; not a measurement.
{"formula": "Sc4GeTeSe2", "space_group": "P2/m", "property": "plasma frequency and Fermi velocity", "method": {"name": "r²SCAN", "program": "The DFT code and BoltzTraP2 26.3.1", "known_error": "In our tests on 28 metals, its plasma frequencies missed the measured ones by 13% in the median and were mostly too high, most of all in the magnets Fe and FeSn, at 1.7 and 2.6 times the measured."}, "notes": ["BoltzTraP2 interpolated the bands from 6488 irreducible k-points. The sums over the Fermi surface are at 300 K, without spin–orbit coupling. The plasma frequency is Drude's, unscreened. All electrons are taken to have one mean free path λ, which isn't calculated. Correlations that make electrons heavier are left out."], "values": {"plasma_frequency_eV": 3.55, "rms_fermi_velocity_1e5_m_per_s": 5.14, "resistivity_times_mean_free_path_1e-16_ohm_m2": 20.9, "lowest_plasma_frequency_eV": 2.8, "highest_plasma_frequency_eV": 4.05, "resistivity_times_mean_free_path_along_best_axis_1e-16_ohm_m2": 16.8, "resistivity_times_mean_free_path_along_worst_axis_1e-16_ohm_m2": 33.0}, "structure": {"cell": {"a": 6.821, "b": 3.934, "c": 6.917, "beta": 109.28}, "sites": [["Sc", "2m", 0.2591, 0, 0.7789], ["Sc", "2n", 0.2431, 0.5, 0.229], ["Ge", "1a", 0, 0, 0], ["Te", "1f", 0, 0.5, 0.5], ["Se", "1e", 0.5, 0.5, 0], ["Se", "1g", 0.5, 0, 0.5]], "relaxed_in": "r²SCAN", "starting_structure": "a calculated one from the Alexandria database"}, "ground_state": {"method": "r²SCAN", "program": "dft", "energy_above_hull_meV_per_atom": 37, "magnetic_order": "none"}, "notes_on_the_results": {"notes": ["The plasma frequency is 4.05 eV at 7° from a, 3.70 along b and 2.80 at 7° from the normal to the ab plane, with a root mean square of 3.55. On their own k-mesh, these sums have 0.40 states per eV and atom at the Fermi level.", "The resistivity times λ is 16.8 × 10⁻¹⁶ Ω m² at 7° from a, 18.7 along b and 33.0 at 7° from the normal to the ab plane, with a harmonic mean of 20.9."]}, "run_times": {"this_property": ["r²SCAN single point with band energies, 11 runs (8 atoms, 250 k-points): from 10 s (bands at 126 k-points) to 39 s (bands at 2,162 k-points) on 16 vCPUs (AMD EPYC), summing to 3.9 min.", "BoltzTraP2, band interpolation and Boltzmann transport, 4 runs (8 atoms, 4 bands): from 2 s (330 irreducible k-points) to 21 s (2,358 irreducible k-points) on 4 vCPUs (AMD EPYC), summing to 32 s.", "BoltzTraP2, band interpolation and Boltzmann transport (8 atoms, 4 bands, 6,488 irreducible k-points): 3.1 min on 32 vCPUs (AMD EPYC).", "Together these used 2.7 vCPU-hours."]}}